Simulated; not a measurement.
{"formula": "La5Sc4Sn4", "space_group": "I4/m", "property": "relaxed structure and formation energy", "method": {"name": "r²SCAN", "program": "dft", "known_error": "On alloys and other crystals with few anions or none in our tests, it missed measured formation enthalpies by 0.05 eV per atom and volumes by 1.5% on average. Its competing phases and elements may have used any of our builds. Put on one zero, their energies agreed within 0.13 meV per atom in nine of ten, but about one magnetic run in fifty ended in another state."}, "notes": ["A learned potential took the relaxation's first steps, and DFT finished it. No distortion of lower symmetry was looked for, except any that an order of spins or orbitals brings, so the crystal may be unstable against one.", "The values with spin–orbit coupling rest on a further run, with no atom moved and the spins started along c. All the others leave it out.", "The hull is built from a list of measured and predicted phases of these elements, in the same method. Most of those were relaxed by a learned potential and then loosely by DFT, which in a few left the potential's cell as it was.", "In our tests the cohesive energies of 22 transition metals missed by 0.4 eV per atom on average, and a compound carries its elements' errors in proportion.", "The states at the Fermi level are averaged over about 0.1 eV.", "A label such as La1 counts that element's sites, in the structure's order.", "The formation energy is relative to double hcp La, hcp Sc (ferromagnetic in r²SCAN, unlike the real metal; the moments lower that metal by about 40 meV per Sc atom) and grey Sn.", "Our list of phases has no other structure of this formula, so none was compared.", "r²SCAN puts grey tin, the reference for Sn, about 0.1 eV per atom too far below white tin, the metal (against the real difference in Mehl et al., arXiv:2010.07168). So a metal's formation energy can be about 0.1 eV too high for each Sn atom, as our fit to measured intermetallics also finds, with a wide scatter. That changes its energy above the hull only where elemental Sn is a competing phase.", "r²SCAN can give a metal moments that are too large, or that the real one lacks, and can choose the wrong order."], "caution": "Some of these results are doubtful; see the notes after them.", "structure": {"cell": {"a": 13.219, "c": 4.549}, "sites": [["La", "2a", 0, 0, 0], ["La", "8h", 0.2939, 0.3683, 0], ["Sc", "8h", 0.0942, 0.5808, 0], ["Sn", "8h", 0.0589, 0.2503, 0]], "relaxed_in": "r²SCAN", "before_relaxation": {"source": "a calculated one from the Alexandria database", "space_group": "I4/m", "cell": {"a": 13.139, "c": 4.535}, "sites": [["La", "2a", 0, 0, 0], ["La", "8h", 0.2946, 0.3713, 0], ["Sc", "8h", 0.0938, 0.5816, 0], ["Sn", "8h", 0.0635, 0.2503, 0]]}}, "values": {"formation_energy_eV_per_atom": -0.683, "energy_above_hull_meV_per_atom": 36, "cohesive_energy_eV_per_atom": 4.44, "band_gap_eV": 0.0, "states_at_fermi_level_per_eV_per_atom": 0.6, "unenhanced_sommerfeld_coefficient_mJ_per_K2_per_mol_of_atoms": 1.41, "density_g_per_cm3": 5.64, "volume_Å3_per_atom": 30.57, "magnetic_order": "ferromagnetic", "kind_of_order_is_decided_in_this_method": false, "net_moment_μB_per_formula_unit": 6.41, "formation_energy_with_spin_orbit_eV_per_atom": -0.686, "band_gap_with_spin_orbit_eV": 0.0, "states_at_fermi_level_with_spin_orbit_per_eV_per_atom": 0.59, "dimensions_of_bonding": 3, "is_polar": false, "nearest_neighbours_Å": {"Sc–Sn": 3.01, "La–Sn": 3.38}, "neighbours": {"La1": "4 Sn at 3.40 Å and 8 La at 3.95 Å", "La2": "5 Sn (2 at 3.38, 2 at 3.44 and 1 at 3.48 Å), 4 Sc (2 at 3.65, 1 at 3.85 and 1 at 3.98 Å) and 4 La (2 at 3.95 and 2 at 4.04 Å)", "Sc": "3 Sn (1 at 3.01 and 2 at 3.08 Å), 5 Sc (4 at 3.25 and 1 at 3.28 Å) and 4 La (2 at 3.65, 1 at 3.85 and 1 at 3.98 Å)", "Sn": "3 Sc (1 at 3.01 and 2 at 3.08 Å) and 6 La at 3.38 to 3.48 Å"}, "lowest_mixture_of_other_formulas": [{"formula": "LaScSn", "space_group": "I4/mmm", "share_of_atoms": 0.923, "formation_energy_eV_per_atom": -0.778, "structure_is_by_analogy": true}, {"formula": "La", "share_of_atoms": 0.077}], "energy_above_that_mixture_meV_per_atom": 36}, "notes_on_the_results": {"notes": ["The magnetic order is undecided, since the lowest states are too close to rank with confidence."]}, "run_times": {"relaxation_and_ground_state": ["The learned potential PET-MAD, first guess at the structure, which DFT may not use (13 atoms): 11 s on 4 vCPUs (AMD EPYC).", "r²SCAN single point, 2 runs (13 atoms): 18 s (135 k-points, light settings) and 31 s (24 k-points, spin-polarised) on 4 vCPUs (AMD EPYC).", "r²SCAN single point, 74 runs (spin-polarised): from 14 s to 82 s (both of those: 13 atoms, 135 k-points, light settings) on 16 vCPUs (AMD EPYC), summing to 56 min.", "r²SCAN relaxation, 5 runs (13 atoms, spin-polarised): from 31 s (96 k-points, 6 steps) to 2.1 min (288 k-points, 2 steps) on 16 vCPUs (AMD EPYC), summing to 6.9 min.", "r²SCAN single point with band energies (13 atoms, 324 k-points, bands at 114 k-points, spin-polarised): 65 s on 16 vCPUs (AMD EPYC).", "r²SCAN single point with density of states (13 atoms, 81 k-points, 648-point k-mesh for the density of states, spin-polarised): 31 s on 16 vCPUs (AMD EPYC).", "r²SCAN+SOC single point with density of states (13 atoms, 81 k-points, 648-point k-mesh for the density of states): 1.8 min on 16 vCPUs (AMD EPYC).", "Together these used 18 vCPU-hours."]}}